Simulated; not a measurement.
{"formula": "RuBr2F6", "space_group": "P-1", "property": "electric field gradients and quadrupole couplings", "method": {"name": "r²SCAN+rVV10", "program": "dft", "known_error": "In our tests on 74 crystals, none a known magnet or with a U, 83 quadrupole couplings lay typically 10% from the measured ones, but small ones can be far off, and in four salts with nearly degenerate d orbitals Fe's Mössbauer splittings were mostly 1.6 to 3 times too large."}, "notes": ["The gradients are for atoms at rest. Vzz is the tensor's principal value of largest size. A coupling is the size of eQVzz/h, for the isotope's tabulated quadrupole moment Q (Stone, IAEA, INDC(NDS)-0833, 2021). A site's number counts its element's sites in the structure's order.", "The gradients are those of the magnetic state, whose order, uneven filling of the orbitals or slight distortion can give a site a gradient or an asymmetry that the structure's symmetry forbids. Where it makes a site's atoms differ, the largest is given. An NQR line leaves out the hyperfine field of that order, which would split it.", "The remaining notes are on the crystal's structure and ground state.", "Without a U, the gap in r²SCAN+rVV10 of a compound with moments on an open d shell can be several times too narrow.", "r²SCAN+rVV10 can choose the wrong magnetic order, or give one to a crystal that really has none."], "caution": "Some of these results are doubtful; see the notes after them.", "structure": {"cell": {"a": 5.324, "b": 7.451, "c": 7.787, "alpha": 77.94, "beta": 78.95, "gamma": 83.87}, "sites": [["Ru", "2i", 0.0769, 0.1987, 0.1824], ["Br", "2i", 0.4273, 0.5922, 0.2767], ["Br", "2i", 0.3916, 0.264, 0.5591], ["F", "2i", 0.0499, 0.6766, 0.018], ["F", "2i", 0.0609, 0.62, 0.6843], ["F", "2i", 0.2159, 0.0762, 0.3856], ["F", "2i", 0.2218, 0.9238, 0.7363], ["F", "2i", 0.2328, 0.0143, 0.0651], ["F", "2i", 0.3741, 0.3304, 0.1092]], "relaxed_in": "r²SCAN+rVV10", "starting_structure": "a guess, made by putting other elements into another crystal's structure, and relaxing or resizing it with learned potentials"}, "values": {"sites": {"Ru": {"Vzz_1e21_V_per_m2": -2.0, "asymmetry": 0.35, "isotope": "101Ru", "quadrupole_coupling_size_MHz": 22.2, "highest_NQR_line_MHz": 6.5}, "Br1": {"Vzz_1e21_V_per_m2": -88.5, "asymmetry": 0.79, "Vzz_axis": "at 89° to its shortest bond (to Br)", "isotope": "79Br", "quadrupole_coupling_size_MHz": 660, "highest_NQR_line_MHz": 363}, "Br2": {"Vzz_1e21_V_per_m2": -90.4, "asymmetry": 0.82, "Vzz_axis": "at 90° to its shortest bond (to Br)", "isotope": "79Br", "quadrupole_coupling_size_MHz": 675, "highest_NQR_line_MHz": 373}, "F1": {"Vzz_1e21_V_per_m2": 14.3, "asymmetry": 0.05}, "F2": {"Vzz_1e21_V_per_m2": 13.1, "asymmetry": 0.06}, "F3": {"Vzz_1e21_V_per_m2": 12.7, "asymmetry": 0.41}, "F4": {"Vzz_1e21_V_per_m2": 14.1, "asymmetry": 0.13}, "F5": {"Vzz_1e21_V_per_m2": 13.5, "asymmetry": 0.07}, "F6": {"Vzz_1e21_V_per_m2": 12.8, "asymmetry": 0.29}}}, "ground_state": {"method": "r²SCAN+rVV10", "program": "dft", "energy_above_hull_meV_per_atom": 0, "magnetic_order": "antiferromagnetic"}, "notes_on_the_results": {"notes": ["By Löwdin's projections, Br1's p orbital along the axis of Vzz holds 1.98 electrons, and the two across it 1.31 each on average; Br2's p orbital along the axis of Vzz holds 1.98 electrons, and the two across it 1.29 each on average. These counts move charge from anions to cations, so they compare only between sites with like neighbours, and to about 0.03 electron. In our tests such counts followed large changes of a gradient, but not always those of about 10%.", "Where the asymmetry is near 1, Vzz's sign and axis say little.", "The remaining notes are on the crystal's structure and ground state.", "The ground state leaves out spin–orbit coupling, which is strong on Ru, and can change or remove the moments, and with them the order and any gap."]}, "run_times": {"this_property": ["r²SCAN+rVV10 single point with electric field gradients (18 atoms, 144 k-points, spin-polarised): 1.8 min on 16 vCPUs (Intel Xeon).", "r²SCAN+rVV10 single point (18 atoms, 144 k-points, spin-polarised): 4.5 min on 16 vCPUs (Intel Xeon).", "Together these used 1.7 vCPU-hours."]}}